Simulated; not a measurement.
{"formula": "LaMg7", "space_group": "P-6m2", "property": "relaxed structure and formation energy", "method": {"name": "r²SCAN", "program": "dft", "known_error": "On alloys and other crystals with few anions or none in our tests, it missed measured formation enthalpies by 0.05 eV per atom and volumes by 1.5% on average. Its competing phases and elements may have used any of our builds. Put on one zero, their energies agreed within 0.13 meV per atom in nine of ten, but about one magnetic run in fifty ended in another state."}, "notes": ["A learned potential took the relaxation's first steps, and DFT finished it. No distortion of lower symmetry was looked for, except any that an order of spins or orbitals brings, so the crystal may be unstable against one.", "The hull is built from a list of measured and predicted phases of these elements, in the same method. Most of those were relaxed by a learned potential and then loosely by DFT, which in a few left the potential's cell as it was.", "The states at the Fermi level are averaged over about 0.1 eV.", "A label such as Mg1 counts that element's sites, in the structure's order.", "The formation energy is relative to double hcp La and hcp Mg.", "Our list of phases has no other structure of this formula, so none was compared.", "The relaxed crystal is itself among the listed phases, one from the Materials Project."], "values": {"formation_energy_eV_per_atom": 0.029, "energy_above_hull_meV_per_atom": 130, "cohesive_energy_eV_per_atom": 1.96, "band_gap_eV": 0.0, "states_at_fermi_level_per_eV_per_atom": 0.67, "unenhanced_sommerfeld_coefficient_mJ_per_K2_per_mol_of_atoms": 1.57, "density_g_per_cm3": 2.51, "volume_Å3_per_atom": 25.56, "magnetic_order": "none", "list_of_orders": [{"order": "parallel spins", "energy_meV_per_magnetic_atom": -3.0}, {"order": "no moments", "energy_meV_per_magnetic_atom": 0}], "dimensions_of_bonding": 3, "is_polar": false, "nearest_neighbours_Å": {"Mg–Mg": 3.2, "La–Mg": 3.3}, "neighbours": {"La": "12 Mg (6 at 3.30 and 6 at 3.37 Å) [anticuboctahedron]", "Mg1": "12 Mg (6 at 3.29 and 6 at 3.37 Å) [anticuboctahedron]", "Mg2": "10 Mg at 3.20 to 3.49 Å and 2 La at 3.37 Å [anticuboctahedron]", "Mg3": "10 Mg (6 at 3.20, 2 at 3.37 and 2 at 3.54 Å) and 2 La at 3.30 Å [anticuboctahedron]"}, "lowest_mixture_of_other_formulas": [{"formula": "La2Mg17", "space_group": "P6_3/mmc", "share_of_atoms": 0.864, "formation_energy_eV_per_atom": -0.093, "structure_is_from": "the Materials Project"}, {"formula": "LaMg3", "space_group": "Fm-3m", "share_of_atoms": 0.136, "formation_energy_eV_per_atom": -0.152, "structure_is_from": "the Materials Project"}], "energy_above_that_mixture_meV_per_atom": 130}, "structure": {"cell": {"a": 6.74, "c": 5.197}, "sites": [["La", "1a", 0, 0, 0], ["Mg", "1d", "1/3", "2/3", 0.5], ["Mg", "3j", 0.5059, 0.4941, 0], ["Mg", "3k", 0.8252, 0.1748, 0.5]], "relaxed_in": "r²SCAN", "before_relaxation": {"source": "a calculated one from the Alexandria database", "space_group": "P-6m2", "cell": {"a": 6.756, "c": 5.211}, "sites": [["La", "1a", 0, 0, 0], ["Mg", "1d", "1/3", "2/3", 0.5], ["Mg", "3j", 0.5055, 0.4945, 0], ["Mg", "3k", 0.8262, 0.1738, 0.5]]}}, "notes_on_the_results": {"notes": ["This is the lowest state found from five collinear starts. The list's distances and energies, per La, are from rougher runs with fewer k-points, on the structure relaxed from parallel spins. With the two compared states relaxed and with the full k-points, none of them keeps its moments."]}, "run_times": {"relaxation_and_ground_state": ["The learned potential PET-MAD, first guess at the structure, which DFT may not use (8 atoms): 17 s on 4 vCPUs (AMD EPYC).", "r²SCAN single point, 8 runs: from 13 s (8 atoms, 189 k-points, light settings) to 43 s (16 atoms, 108 k-points, spin-polarised, light settings) on 4 vCPUs (Intel Xeon), summing to 3.1 min.", "r²SCAN single point, 2 runs (16 atoms, spin-polarised, light settings): 22 s (126 k-points) and 24 s (144 k-points) on 16 vCPUs (Intel Xeon).", "r²SCAN relaxation (8 atoms, 252 k-points, 6 steps): 26 s on 4 vCPUs (Intel Xeon).", "r²SCAN relaxation, 3 runs (8 atoms, 640 k-points, 4 steps): from 12 s to 60 s (spin-polarised) on 16 vCPUs, summing to 1.7 min.", "r²SCAN single point with band energies (8 atoms, 288 k-points, bands at 116 k-points): 33 s on 4 vCPUs (Intel Xeon).", "Together these used 57 vCPU-minutes."]}}